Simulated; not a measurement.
{"formula": "GaAlAs2", "space_group": "R3m", "property": "point defect", "of": {"defect": "Mg on Ga's site"}, "method": {"name": "HSE06 supercell at one k-point, with the atoms held where r²SCAN left them after a search in PBEsol, and corrected for its size", "program": "VASP 6.6.1, with our DFT code for the band gap and the permittivities, and pydefect 0.10.1 for the correction", "known_error": "Only two deep acceptors' levels were checked, which were 0.06 and 0.13 eV deeper than measured."}, "notes": ["Charges from +1 to −1 were calculated, in a supercell of 48 atoms whose images lie 10.6 Å apart. There, at one mean-value k-point, away from Γ, VASP relaxed six defect structures with PBEsol, and then, with r²SCAN, the best at each charge that the defect held. A relaxation stops, often at its first step in the second functional, once it is predicted to gain under 4 meV more in the first or 8 meV in the second, and that gain is counted. One that runs out of steps may have up to 50 meV left. The size correction (after Kumagai and Oba) uses a static permittivity of 11.7 to 11.8 by axis.", "Only the nearest neighbours are listed, so longer bonds may be left out.", "A shallow level's depth isn't the hybrid's own, since the model takes its mass and permittivity from the study in r²SCAN.", "The remaining notes are on the crystal's structure and ground state.", "The gap in r²SCAN is typically 20 to 30% too narrow, by our tests."], "caution": "Some of these results are doubtful; see the notes after them.", "structure": {"cell": {"a": 4.012, "c": 19.652}, "sites": [["Ga", "3a", 0, 0, 0], ["Al", "3a", 0, 0, 0.4995], ["As", "3a", 0, 0, 0.125], ["As", "3a", 0, 0, 0.6247]], "relaxed_in": "r²SCAN", "starting_structure": "a calculated one from the Materials Project"}, "values": {"host_band_gap_eV": 1.72, "stable_charges": [0, -1], "transition_levels": [{"charges": "0/-1", "above_valence_band_eV": 0.04, "below_conduction_band_eV": 1.67, "kind": "shallow acceptor"}]}, "ground_state": {"method": "r²SCAN", "program": "our DFT code", "energy_above_hull_meV_per_atom": 3, "magnetic_order": "none"}, "notes_on_the_results": {"notes": ["VASP then ran HSE06 on two of the defect's structures and on the perfect cell, with the atoms held. Those are the states that were stable in r²SCAN or might become so, and the hybrid hasn't tested any other charge. The valence-band top is the perfect cell's highest level, moved by r²SCAN's step from its k-point to the true top, and the gap of 1.7 eV is HSE06's by our DFT code.", "As the Fermi level rises through the gap, the defect's charge goes from 0 to −1. (0/−1) is shallow: no deeper state of its hole was found, and a hydrogen-like model with a calculated band mass of 0.43 free-electron masses binds it by roughly 0.042 eV. No positive state was found to be stable in the gap.", "Counting from the valence-band top, the study from r²SCAN's energies, in the same gap, has (0/−1) shallow, about 0.042 eV from the valence-band top by a hydrogen-like model.", "At a charge of −1, it has 4 As at 2.54 Å, where Ga had 4 As at 2.46 Å.", "In HSE06 some of the charge is in a band at a charge of 0, so that state is left out.", "These further numbers aren't settled. A state at a charge of 0 isn't counted, since some of the charge is in a band. If it is counted, then by HSE06's own states, at 0 and −1, (0/−1) lies 0.22 eV above the valence-band top. The energy of so spread a hole depends on the cell. At its one k-point, the perfect crystal's highest filled level lies 0.11 eV below the valence-band top, and the hole gains up to 0.12 eV by exchange with itself."]}, "run_times": {"this_property": ["Our DFT code, r²SCAN single point (4 atoms, 108 k-points): 4 s on 4 vCPUs (AMD EPYC).", "Our DFT code, HSE06 single point with band energies (4 atoms, 196 k-points, bands at 1 k-point): 27 s on 16 vCPUs (AMD EPYC).", "Our DFT code, r²SCAN single point with band energies (4 atoms, 196 k-points, bands at 4 k-points): 8 s on 4 vCPUs (AMD EPYC).", "Our DFT code, r²SCAN DFPT Γ-point phonons, permittivity and Born charges with their ground state (4 atoms, 256 k-points, 864-point k-mesh for the density and further k-points of its own for the field's response): 47 s on 4 vCPUs (AMD EPYC 9R45).", "pydefect, finite-size charge corrections, 6 runs: 2 to 3 s each on 4 vCPUs (AMD EPYC), summing to 13 s.", "Its runs, timed or not, include those on the perfect crystal, and the semilocal search for the defect's structures."]}}